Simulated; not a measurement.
{"material": "ZrO2 with Y on 3.12% of the cation sites and H on 1.56% of the anion sites, stress-free", "series": ["ZrO2 with 1 Y on cation sites and 1 X on anion sites, in a cell of 32 formula units, stress-free: the element X changes", "Fluorite oxides with 1 Y on cation sites and 1 H on anion sites, in a cell of 32 formula units, stress-free: the host changes", "ZrO2 with 1 X on cation sites and 1 H on anion sites, in a cell of 32 formula units, stress-free: the element X changes", "ZrO2 with n Y on cation sites and n H on anion sites, in a cell of 32 formula units, stress-free: the number n changes"], "method": "Plane-wave PAW DFT in our DFT code, with static nuclei, in a neutral periodic cell of 32 formula units, Zr31YO63H. Structures were searched with the learned potential PET-MAD, which also proposed the steps, and relaxed on r²SCAN+rVV10's forces at the k-point (¼, ¼, ¼). Values in r²SCAN, PBEsol and LDA are each relaxed again in that functional, on its own lattice, and HSE06's are single points on the r²SCAN+rVV10 structures. Energies, gaps and charges are taken on four k-points that include Γ, after a search for lower electronic states, which also tries spin in the main method, and in the others if the gap is narrow. A gap is between the last filled and the first empty level there, a defect's included. The smooth cutoff is centred at 570 eV, or 510 eV in HSE06. The cell's edges are free and its angles held. The polar phase's long axis is a, its polar and spacer layers alternate along b, and its polar axis is c. Space groups are those of the pure oxides. The starting state was tested for a plateau by relaxing its atoms further, towards 0.001 eV/Å, and then its cell if they moved, and any fall of over 0.5 meV per formula unit was kept. The reversed states and any minimum on a route weren't tested so. The cations are in one fixed quasi-random arrangement. Coordinations are Hoppe's effective ones, with their weighted bond lengths. The dopants' and vacancies' sites aren't searched again in the reversed state, so it can differ in energy. Uniform reversal is a climbing elastic band on which the rows of anions along c are held in step, as is the ions' net shift along a and b. The atoms are otherwise free. A barrier is its top over the starting state. That top wasn't tested for a second unstable direction, so a lower way may lie beside it. The polarisation is half the charge that a reversal moves along c, by Berry phases. Those phases, and the images' and the reversed state's energies, are at (¼, ¼, ¼). The steepest slope is the field along c at which the band's own path would run downhill throughout. Nothing is relaxed in a field, so it only estimates the intrinsic coercive field. Real films switch by nuclei and moving walls, at lower fields. The free path holds no atoms, and its barrier depends on the cell's size. It was searched with PET-MAD, on which its way between the saddles rests. The other methods have only the saddle that is highest in the main one.", "known_errors": ["The checks against measurements give mean differences, for r²SCAN+rVV10 unless another method is named. Our marks were set beforehand. A value's is in brackets, and changes between compositions or stresses have to be within 50% of their size, with 80% going the right way.", "The polarisation by the tetragonal route, against spontaneous ones inferred from Y-doped HfO2 films: 12% off on 3 values (mark 20%). This met our marks.", "That polarisation, against √3 times the remanent one of (111) HfO2 films with Ce, Y or Zr: 2.1 times as large on 5 values (mark 20%); the changes are 46% off; 2 of 2 go the right way. This missed our marks. A remanent value counts only the part of a film that is polar and switches.", "The steepest slope of a uniform reversal's energy against its polarisation, on the route where it's least, against the coercive fields along c of (111) HfO2 films with Ce, Y or Zr: 7.7 times as large on 5 values (mark 50%). This missed our marks. Films switch by nuclei and moving walls.", "Barriers have no measured values. Other dopants weren't checked, nor the effects of vacancies or strain.", "VASP's r²SCAN+rVV10 differs by 4% on 22 barriers (of 74 meV per formula unit on average).", "In undoped crystals, on 24 barriers (of 106 meV per formula unit on average), the differences from the RPA are 5% for r²SCAN+rVV10, 7% for r²SCAN, 5% for PBEsol, 9% for LDA and 12% for HSE06.", "The free path is searched twice, the second time harder, and the lower sound one is kept. ", "Our DFT code warns that the Berry phases' mesh is coarse, but 2×2×4 k-points changed 15 polarisations by 0.3% at most.", "Another quasi-random arrangement of the dopants changed 48 uniform barriers by 11% on average, and 37 meV per formula unit at most."], "starting_state": {"r²SCAN+rVV10": {"a_b_c_A": [5.274, 5.068, 5.093], "volume_per_cation_site_A3": 34.03, "by_element": {"Y": {"coordination": 6.9, "bond_A": 2.253, "bader_charge_e": 2.23}, "Zr": {"coordination": 6.7, "bond_A": 2.146, "bader_charge_e": 2.69}, "O": {"coordination": 3.4, "bond_A": 2.146, "bader_charge_e": -1.35}, "H": {"coordination": 3.0, "bond_A": 2.156, "bader_charge_e": -0.65}}, "mean_anion_shifts_from_fluorite_A": {"tetragonal_along_a": 0.355, "polar_along_c": 0.283, "antipolar_along_c": 0.277}}, "gap_eV": {"r²SCAN+rVV10": 4.37, "HSE06": 5.48}}, "uniform_reversal": {"by the tetragonal structure": {"motion": "The threefold oxygens go back through their fluorite sites, and the same layers end polar.", "barrier_meV_per_formula_unit": {"r²SCAN+rVV10": 40.0, "r²SCAN": 39.0, "PBEsol": 39.1, "LDA": 36.4, "HSE06": 39.1}, "polarisation_uC_per_cm2": {"r²SCAN+rVV10": 51.4, "r²SCAN": 49.5, "PBEsol": 52.2, "LDA": 54.1}, "steepest_slope_as_a_field_there_and_back_MV_per_cm": {"r²SCAN+rVV10": [9.8, 9.4], "r²SCAN": [9.4, 9.0], "PBEsol": [9.6, 9.2], "LDA": [9.4, 9.3]}, "reversed_state's_energy_meV_per_formula_unit": {"r²SCAN+rVV10": 6.6, "r²SCAN": 6.3, "PBEsol": 6.2, "LDA": 6.5}, "r²SCAN+rVV10": {"tetragonal_minimum": "yes", "anions'_mean_travel_against_the_cations_A": 0.564, "effective_charge_of_an_anion_over_that_travel_e": -1.94, "images": {"charge_switched_uC_per_cm2": [0.0, 7.1, 13.8, 20.8, 28.5, 38.6, 51.1, 64.3, 76.0, 82.2, 89.0, 95.8, 102.9], "energy_meV_per_formula_unit": [0.0, 6.1, 19.3, 31.7, 36.5, 30.9, 24.4, 31.7, 39.9, 36.8, 25.6, 12.7, 6.6], "largest_force_left_eV_per_A": 0.04}}, "top": {"r²SCAN+rVV10": {"a_b_c_A": [5.243, 5.095, 5.103], "volume_per_cation_site_A3": 34.08, "by_element": {"Y": {"coordination": 7.3, "bond_A": 2.266, "bader_charge_e": 2.23}, "Zr": {"coordination": 6.4, "bond_A": 2.137, "bader_charge_e": 2.69}, "O": {"coordination": 3.2, "bond_A": 2.14, "bader_charge_e": -1.35}, "H": {"coordination": 2.8, "bond_A": 2.144, "bader_charge_e": -0.65}}, "mean_anion_shifts_from_fluorite_A": {"tetragonal_along_a": 0.302, "polar_along_c": -0.126, "antipolar_along_c": -0.095}}, "gap_eV": {"r²SCAN+rVV10": 4.62, "HSE06": 5.65}}}, "with the layers changing roles": {"motion": "The spacer layers turn polar as the polar ones turn into spacers. Halfway is the Pbcn structure, or the tetragonal one where the antipolar shift vanishes.", "barrier_meV_per_formula_unit": {"r²SCAN+rVV10": 44.9, "r²SCAN": 43.4, "PBEsol": 44.0, "LDA": 42.3, "HSE06": 43.0}, "polarisation_uC_per_cm2": {"r²SCAN+rVV10": 52.1, "r²SCAN": 50.0, "PBEsol": 52.8, "LDA": 54.9}, "steepest_slope_as_a_field_there_and_back_MV_per_cm": {"r²SCAN+rVV10": [9.6, 9.4], "r²SCAN": [9.4, 8.9], "PBEsol": [9.6, 9.3], "LDA": [9.4, 9.7]}, "reversed_state's_energy_meV_per_formula_unit": {"r²SCAN+rVV10": 11.0, "r²SCAN": 10.8, "PBEsol": 10.4, "LDA": 11.5}, "antipolar_shift_near_halfway_A": {"r²SCAN+rVV10": 0.02, "r²SCAN": 0.01, "PBEsol": 0.01, "LDA": 0.01}, "r²SCAN+rVV10": {"anions'_mean_travel_against_the_cations_A": 0.566, "effective_charge_of_an_anion_over_that_travel_e": -1.95, "images": {"charge_switched_uC_per_cm2": [0.0, 2.3, 7.6, 13.9, 20.5, 27.7, 36.2, 45.2, 61.0, 70.3, 78.2, 85.2, 91.5, 97.8, 104.2], "energy_meV_per_formula_unit": [0.0, 0.9, 7.1, 19.4, 31.2, 36.8, 34.2, 27.1, 29.9, 41.0, 44.9, 38.9, 27.1, 15.8, 11.0], "largest_force_left_eV_per_A": 0.05}}, "top": {"r²SCAN+rVV10": {"a_b_c_A": [5.25, 5.096, 5.104], "volume_per_cation_site_A3": 34.14, "by_element": {"Y": {"coordination": 7.2, "bond_A": 2.264, "bader_charge_e": 2.23}, "Zr": {"coordination": 6.3, "bond_A": 2.135, "bader_charge_e": 2.69}, "O": {"coordination": 3.2, "bond_A": 2.138, "bader_charge_e": -1.35}, "H": {"coordination": 3.1, "bond_A": 2.188, "bader_charge_e": -0.64}}, "mean_anion_shifts_from_fluorite_A": {"tetragonal_along_a": 0.308, "polar_along_c": -0.135, "antipolar_along_c": 0.107}}, "gap_eV": {"r²SCAN+rVV10": 4.53, "HSE06": 5.63}}}, "across the cation planes": {"motion": "The threefold oxygens go on through a plane of cations, by the Pbcm structure. That moves charge the opposite way to the other two routes.", "barrier_meV_per_formula_unit": {"r²SCAN+rVV10": 127.4, "r²SCAN": 140.1, "PBEsol": 132.8, "LDA": 129.4, "HSE06": 160.9}, "polarisation_uC_per_cm2": {"r²SCAN+rVV10": 66.1, "r²SCAN": 67.4, "PBEsol": 65.9, "LDA": 65.8}, "steepest_slope_as_a_field_there_and_back_MV_per_cm": {"r²SCAN+rVV10": [13.5, 13.5], "r²SCAN": [14.3, 14.3], "PBEsol": [14.2, 14.2], "LDA": [14.1, 14.2]}, "reversed_state's_energy_meV_per_formula_unit": {"r²SCAN+rVV10": 0.0, "r²SCAN": 0.0, "PBEsol": -0.1, "LDA": -0.1}, "r²SCAN+rVV10": {"anions'_mean_travel_against_the_cations_A": 0.707, "effective_charge_of_an_anion_over_that_travel_e": -1.98, "images": {"charge_switched_uC_per_cm2": [0.0, 8.6, 19.2, 33.0, 49.0, 66.1, 83.2, 99.1, 113.0, 123.6, 132.1], "energy_meV_per_formula_unit": [0.0, 8.0, 32.5, 71.6, 110.5, 127.4, 110.5, 71.5, 32.4, 7.9, 0.0], "largest_force_left_eV_per_A": 0.04}}, "top": {"r²SCAN+rVV10": {"a_b_c_A": [5.303, 5.014, 4.993], "volume_per_cation_site_A3": 33.19, "by_element": {"Y": {"coordination": 6.8, "bond_A": 2.253, "bader_charge_e": 2.21}, "Zr": {"coordination": 6.1, "bond_A": 2.124, "bader_charge_e": 2.67}, "O": {"coordination": 3.0, "bond_A": 2.113, "bader_charge_e": -1.34}, "H": {"coordination": 2.2, "bond_A": 2.116, "bader_charge_e": -0.65}}, "mean_anion_shifts_from_fluorite_A": {"tetragonal_along_a": 0.371, "polar_along_c": 0.624, "antipolar_along_c": 0.624}}, "gap_eV": {"r²SCAN+rVV10": 4.51, "HSE06": 5.53}}}}, "easiest_uniform_route": {"r²SCAN+rVV10": "by the tetragonal structure", "r²SCAN": "by the tetragonal structure", "PBEsol": "by the tetragonal structure", "LDA": "by the tetragonal structure", "HSE06": "by the tetragonal structure"}, "lowest_free_path_found": {"search": "PET-MAD relaxed 14 paths, towards 3 reversed states. The one that was kept, by its r²SCAN+rVV10 top, began as the route by the tetragonal structure, taken as a moving front. It has 2 high summits in PET-MAD, of which r²SCAN+rVV10 refined 1.", "barrier_meV_per_formula_unit": {"r²SCAN+rVV10": 38.4, "r²SCAN": 37.7, "PBEsol": 37.3, "LDA": 33.2, "HSE06": 37.6}, "note": "Its rows of oxygen are in step at its top, as at a saddle of uniform reversal, though a single atom can lead the motion there.", "r²SCAN+rVV10": {"barrier_eV_per_cell": 1.23, "rows_of_oxygen_at_the_top": {"under a fifth of the way": 0, "on their way": 8, "over four fifths of the way": 0}}, "top": {"r²SCAN+rVV10": {"a_b_c_A": [5.242, 5.094, 5.103], "volume_per_cation_site_A3": 34.07, "by_element": {"Y": {"coordination": 7.4, "bond_A": 2.271, "bader_charge_e": 2.23}, "Zr": {"coordination": 6.4, "bond_A": 2.138, "bader_charge_e": 2.69}, "O": {"coordination": 3.2, "bond_A": 2.141, "bader_charge_e": -1.35}, "H": {"coordination": 2.7, "bond_A": 2.139, "bader_charge_e": -0.64}}, "mean_anion_shifts_from_fluorite_A": {"tetragonal_along_a": 0.301, "polar_along_c": -0.123, "antipolar_along_c": -0.094}}, "gap_eV": {"r²SCAN+rVV10": 4.62, "HSE06": 5.65}}}, "changes": {"from": "ZrO2, stress-free", "the barrier to uniform reversal by the tetragonal structure, in meV per formula unit": {"r²SCAN+rVV10": -2.2, "r²SCAN": -1.8, "PBEsol": -2.4, "LDA": -2.6, "HSE06": -2.0, "methods_agree_on_the_sign": "too close to tell"}, "the barrier to uniform reversal with the layers changing roles, in meV per formula unit": "Not compared, as the two cases' bands pass by different structures halfway.", "the barrier to uniform reversal across the cation planes, in meV per formula unit": {"r²SCAN+rVV10": -1.7, "r²SCAN": -2.3, "PBEsol": -2.0, "LDA": -1.3, "HSE06": -2.9, "methods_agree_on_the_sign": "too close to tell"}, "the barrier on the lowest free path found, in meV per formula unit": {"r²SCAN+rVV10": -3.8, "r²SCAN": -3.1, "PBEsol": -4.3, "LDA": -5.1, "HSE06": -3.3, "methods_agree_on_the_sign": "yes"}, "the polarisation that reverses by the tetragonal structure, in μC/cm²": {"r²SCAN+rVV10": -2.3, "r²SCAN": -2.2, "PBEsol": -2.3, "LDA": -2.3, "methods_agree_on_the_sign": "yes"}, "the polarisation that reverses across the cation planes, in μC/cm²": {"r²SCAN+rVV10": -0.4, "r²SCAN": -0.4, "PBEsol": -0.3, "LDA": -0.3, "methods_agree_on_the_sign": "too close to tell"}}, "r²SCAN+rVV10_structure_at_the_top_by_the_tetragonal_structure": {"cell_A": [[10.486, 0.0, 0.0], [0.0, 10.19, 0.0], [0.0, 0.0, 10.207]], "fractional_positions": {"Y": "0.9985 0.0034 0.0245", "Zr": "0.9950 0.0029 0.5263; 0.0063 0.2438 0.2757; 0.0072 0.2485 0.7752; 0.9951 0.5028 0.0266; 0.9948 0.4994 0.5228; 0.0067 0.7468 0.2770; 0.0089 0.7422 0.7703; 0.2552 0.0015 0.2754; 0.2581 0.0073 0.7789; 0.2426 0.2486 0.0260; 0.2441 0.2482 0.5266; 0.2565 0.5040 0.2788; 0.2595 0.5067 0.7792; 0.2408 0.7474 0.0293; 0.2450 0.7504 0.5278; 0.4930 0.0046 0.0285; 0.4918 0.0049 0.5270; 0.5045 0.2462 0.2772; 0.5088 0.2496 0.7780; 0.4916 0.5040 0.0299; 0.4929 0.5044 0.5280; 0.5064 0.7466 0.2792; 0.5113 0.7481 0.7785; 0.7571 0.0028 0.2752; 0.7524 0.0067 0.7705; 0.7429 0.2431 0.0279; 0.7448 0.2492 0.5240; 0.7567 0.5010 0.2764; 0.7587 0.5041 0.7772; 0.7404 0.7424 0.0321; 0.7459 0.7478 0.5253", "O": "0.1475 0.1202 0.1508; 0.1028 0.1172 0.3980; 0.1478 0.1150 0.6447; 0.1124 0.1280 0.8921; 0.0844 0.3587 0.1293; 0.1596 0.3641 0.3822; 0.0884 0.3600 0.6293; 0.1624 0.3705 0.8839; 0.1456 0.6109 0.1469; 0.1041 0.6181 0.3990; 0.1479 0.6190 0.6505; 0.1050 0.6220 0.8993; 0.0975 0.8548 0.1395; 0.1607 0.8642 0.3847; 0.0887 0.8601 0.6295; 0.1563 0.8677 0.8827; 0.3950 0.1345 0.1485; 0.3523 0.1324 0.3983; 0.3972 0.1371 0.6485; 0.3572 0.1358 0.8997; 0.3365 0.3913 0.1300; 0.4110 0.3886 0.3810; 0.3367 0.3929 0.6293; 0.4143 0.3919 0.8794; 0.3939 0.6352 0.1502; 0.3536 0.6334 0.4000; 0.3997 0.6371 0.6495; 0.3558 0.6365 0.8999; 0.3398 0.8913 0.1280; 0.4107 0.8879 0.3815; 0.3378 0.8929 0.6299; 0.4156 0.8918 0.8775; 0.6429 0.1120 0.1460; 0.6027 0.1158 0.3959; 0.6460 0.1206 0.6455; 0.6040 0.1159 0.8960; 0.5857 0.3573 0.1286; 0.6604 0.3606 0.3794; 0.5888 0.3649 0.6313; 0.6660 0.3596 0.8787; 0.6423 0.6130 0.1516; 0.6037 0.6171 0.4005; 0.6494 0.6212 0.6504; 0.6056 0.6160 0.9010; 0.5866 0.8574 0.1291; 0.6615 0.8606 0.3805; 0.5911 0.8675 0.6335; 0.6733 0.8605 0.8807; 0.8873 0.1394 0.1550; 0.8530 0.1273 0.4032; 0.8970 0.1309 0.6496; 0.8533 0.1292 0.8965; 0.8342 0.3938 0.1234; 0.9086 0.3839 0.3799; 0.8383 0.3880 0.6293; 0.9147 0.3937 0.8757; 0.8953 0.6323 0.1492; 0.8530 0.6287 0.3996; 0.8998 0.6285 0.6465; 0.8563 0.6431 0.8954; 0.8383 0.8846 0.1295; 0.9095 0.8842 0.3837; 0.8426 0.8829 0.6378", "H": "0.9139 0.8888 0.8658"}}, "run_times": ["tighter r²SCAN+rVV10 relaxations of the phases in our DFT code, 4 runs (96 atoms): 56 to 80 s each on 8 vCPUs (AMD EPYC 9755, Intel Xeon 6975P-C).", "one route's r²SCAN+rVV10 relaxations and elastic bands in our DFT code, with starts and steps from PET-MAD, 3 runs (96 atoms): 575 to 2,022 s each on 8 vCPUs (AMD EPYC 9755).", "a search for paths with PET-MAD, and its r²SCAN+rVV10 saddles in our DFT code, 2 runs (96 atoms): 890 to 1,648 s each on 16 vCPUs (AMD EPYC 9755).", "r²SCAN+rVV10 single points in our DFT code, with a search for lower electronic states and Bader charges (96 atoms): 1,537 s on 8 vCPUs (AMD EPYC 9755).", "the phases, bands and saddle relaxed again in r²SCAN, in our DFT code, with steps from PET-MAD (96 atoms): 1,523 s on 8 vCPUs (AMD EPYC 9755).", "tighter r²SCAN relaxations of the phases in our DFT code (96 atoms): 246 s on 8 vCPUs (AMD EPYC 9755).", "r²SCAN single points in our DFT code, with a search for lower electronic states (96 atoms): 820 s on 8 vCPUs (AMD EPYC 9755).", "the phases, bands and saddle relaxed again in PBEsol, in our DFT code, with steps from PET-MAD (96 atoms): 896 s on 8 vCPUs (AMD EPYC 9755).", "tighter PBEsol relaxations of the phases in our DFT code (96 atoms): 154 s on 8 vCPUs (AMD EPYC 9755).", "PBEsol single points in our DFT code, with a search for lower electronic states (96 atoms): 205 s on 8 vCPUs (AMD EPYC 9755).", "the phases, bands and saddle relaxed again in LDA, in our DFT code, with steps from PET-MAD (96 atoms): 1,053 s on 8 vCPUs (AMD EPYC 9755).", "tighter LDA relaxations of the phases in our DFT code (96 atoms): 129 s on 8 vCPUs (AMD EPYC 9755).", "LDA single points in our DFT code, with a search for lower electronic states (96 atoms): 149 s on 8 vCPUs (AMD EPYC 9755).", "HSE06 single points in our DFT code, with a search for lower electronic states (96 atoms): 54 s on one H100.", "r²SCAN+rVV10 single points in our DFT code, with a search for lower electronic states and Berry phases (96 atoms): 2,042 s on 8 vCPUs (AMD EPYC 9755).", "r²SCAN single points in our DFT code, with a search for lower electronic states and Berry phases (96 atoms): 2,227 s on 8 vCPUs (AMD EPYC 9755).", "PBEsol single points in our DFT code, with a search for lower electronic states and Berry phases (96 atoms): 545 s on 8 vCPUs (AMD EPYC 9755).", "LDA single points in our DFT code, with a search for lower electronic states and Berry phases (96 atoms): 416 s on 8 vCPUs (AMD EPYC 9755)."]}